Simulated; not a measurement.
{"formula": "Y2AgBiO6", "space_group": "R3", "property": "refractive index and optical absorption", "method": {"name": "r²SCAN by independent particles, moved to HSE06's gap, without excitons, local fields, phonons or spin–orbit coupling", "program": "dft", "known_error": "In our tests on 54 crystals with direct gaps over 1.2 eV, it missed the refractive index measured below the gap by 3% on average, while Abbe numbers were about a quarter too high, and absorption near the edge was often only half the measured."}, "notes": ["If p, d or f levels of Bi form a band edge, spin–orbit coupling mixes them, which can brighten a weak or forbidden transition, though not one that parity forbids, and can shrink the spread between polarisations.", "The onsets share the error of HSE06's gap. In our tests on 80 compounds of Cu or Ag, HSE06 missed the measured gap by 0.35 eV on average, and was usually too narrow.", "The remaining notes are on the crystal's structure and ground state.", "r²SCAN puts Cu's and Ag's filled d levels too high, so such a compound's gap is typically 0.8 to 1.5 eV too narrow, and can close."], "caution": "Some of these results are doubtful; see the notes after them.", "values": {"refractive_index_at_long_wavelengths": 2.11, "electronic_permittivity": 4.44, "refractive_index_at_589_nm": 2.25, "refractive_index_at_589_nm_by_polarisation": {"across c": 2.27, "along c": 2.21}, "birefringence_at_long_wavelengths": 0.034, "birefringence_at_589_nm": 0.056, "abbe_number": null, "onset_of_direct_absorption_at_1_per_μm_eV": 2.26, "onset_above_band_gap_eV": 0.18, "onset_of_direct_absorption_at_10_per_μm_eV": 3.16, "direct_absorption_at_589_nm_per_μm": 0, "efficiency_of_an_ideal_solar_cell_0.5_μm_thick_by_direct_absorption_percent": 14.9}, "structure": {"cell": {"a": 5.77, "c": 15.397}, "sites": [["Ag", "3a", 0, 0, 0], ["Y", "3a", 0, 0, 0.2387], ["Y", "3a", 0, 0, 0.7481], ["Bi", "3a", 0, 0, 0.5428], ["O", "9b", 0.0186, 0.3372, 0.1476], ["O", "9b", 0.076, 0.7011, 0.3039]], "relaxed_in": "r²SCAN", "starting_structure": "a calculated one from the Alexandria database"}, "ground_state": {"method": "r²SCAN", "program": "dft", "energy_above_hull_meV_per_atom": 82, "magnetic_order": "none"}, "notes_on_the_results": {"notes": ["Every transition is moved up by 1.01 eV, which makes the least direct gap 2.19 eV, as in HSE06. The band gap in HSE06 is 2.08 eV, and without phonons nothing is absorbed between the two.", "The transition across r²SCAN's least direct gap, at Γ, is weak: its Kane energy 2|p|²/m is 0.22 eV, as a mean over polarisations (0.34 across c and 0.00 along c). That is summed over the 2 transitions within about 0.03 eV of the lowest. The first transition at that point whose mean Kane energy is 1 eV or more lies 1.45 eV higher.", "Some polarisation reaches 1 per μm at 2.22 eV, and at 2.52 eV all of them do, a spread of 0.30 eV. By axis, it is first reached at 2.22 eV across c and 2.52 eV along c.", "Up to 9 eV, the mean ε₂, smoothed by 0.1 eV, has peaks of 2.3 at 3.3 eV, 2.4 at 4.0 eV and 7.6 at 7.7 eV.", "The mean index rises by 0.1245 from 656 to 486 nm, for an Abbe number of 10.1, which doesn't count, since the crystal absorbs at or near those wavelengths.", "Sunlight (AM1.5G) offers 12.8 mA/cm² above the band gap of 2.08 eV, of which a film 500 nm thick on a mirror, with no reflection at its front, absorbs 9.1 by direct transitions. With only the radiative loss of a perfect absorber with that gap, a film's efficiency would be 14.9%.", "Spin–orbit coupling, which is left out, narrows the least direct gap by 0.07 eV, and may move the onsets by as much."]}, "run_times": {"this_property": ["HSE06 single point with band energies (10 atoms, 100 k-points, bands at 3 k-points): 28 s on 16 vCPUs (AMD EPYC).", "r²SCAN single point with independent-particle optics (10 atoms, 5×5×5 k-mesh, 88 bands, k·p interpolation between the k-points): 39 s on 4 vCPUs (AMD EPYC).", "r²SCAN single point with independent-particle optics (10 atoms, 5×5×5 k-mesh, 1 k-point for the optics, 24 empty bands): 16 s on 4 vCPUs (AMD EPYC).", "Together these used 11 vCPU-minutes."]}}